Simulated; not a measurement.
{"formula": "Ti2Fe2Cu2GaAl", "space_group": "P-4m2", "property": "a calculation that gave no result", "of": {"calculation": "magnetocrystalline anisotropy", "settings": {"functional": "r2SCAN", "self-consistent": false}}, "method": {"name": "magnetocrystalline anisotropy, for the crystal as relaxed in r²SCAN", "program": "dft"}, "notes": ["The remaining notes are on the crystal's structure and ground state.", "r²SCAN puts the magnetic metals Cr, Fe and Co too low in energy beside many of their compounds, so one that has been made can seem unstable, most of all where that element is among its competing phases.", "r²SCAN can give a metal moments that are too large, or that the real one lacks, and can choose the wrong order."], "structure": {"cell": {"a": 4.206, "c": 5.943}, "sites": [["Ti", "1a", 0, 0, 0], ["Ti", "1c", 0.5, 0.5, 0.5], ["Fe", "2g", 0, 0.5, 0.2502], ["Cu", "2g", 0, 0.5, 0.7484], ["Ga", "1b", 0.5, 0.5, 0], ["Al", "1d", 0, 0, 0.5]], "relaxed_in": "r²SCAN", "starting_structure": "a calculated one from the Open Quantum Materials Database"}, "ground_state": {"method": "r²SCAN", "program": "dft", "energy_above_hull_meV_per_atom": 60, "magnetic_order": "antiferromagnetic"}, "notes_on_the_results": {"notes": ["The anisotropy is not settled, since the spins' response to spin–orbit coupling comes out unstable. An unstable response may be the method's fault, or the calculated collinear order may be no minimum."]}, "run_times": {"this_calculation": ["r²SCAN single point with force-theorem magnetic anisotropy, stopped by an error, 3 runs (16 atoms, 250 k-points, spin-polarised): 1.7 to 3.1 min each on 16 vCPUs, summing to 7.8 min."]}}